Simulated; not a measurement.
{"formula": "Li2Ge4O9", "space_group": "Pca2_1", "property": "orbital make-up of the electronic states", "method": {"name": "r²SCAN, with Löwdin's projections of the states", "program": "our DFT code", "known_error": "In our tests on 61 crystals, our DFT code and VASP agreed within 0.05 eV on a centre and 1 point on a share nine times in ten, but another choice of orbitals often changes a share by 10 to 60% of itself, and typically moves a centre by 0.1 eV, or by 0.3 for an early metal's d and 0.7 for a metal's p."}, "notes": ["Our DFT code projects the states on free atoms' orbitals, made orthogonal by Löwdin's method, and our own script averages over energy, so counts and shares are approximate.", "A shell's centre is the mean energy of the middle 80% of its filled states, over all its element's atoms, and its marks are the means around their 10% and 90% points. Its count includes its share of the bonds, so a formally empty shell has one too.", "What a shell has below the lowest energy that is counted, as in the 2s bands of N, O and F, is left out, so its count can be short.", "Energies are from the valence-band top, and states are counted down to −12 eV, or −17 for Ge 4s. A shell may have gaps between its marks, so its centre is a mean and needn't be a level. Weight in a distant band can pull a mark far out, and the centre too.", "The shares of the highest filled and the lowest empty state are means over any states that are degenerate with them. Those within 0.3 eV can differ, since a flatter band nearby can outweigh that state.", "The remaining notes are on the crystal's structure and ground state.", "The gap in r²SCAN is typically 20 to 30% too narrow, by our tests."], "caution": "Some of these results are doubtful; see the notes after them.", "values": {"filled_shells": {"Ge 4s": {"electrons_per_atom": 0.6, "centre_eV": -7.55, "lower_mark_eV": -8.9, "upper_mark_eV": -4.8}, "Ge 4p": {"electrons_per_atom": 1.0, "centre_eV": -4.35, "lower_mark_eV": -6.5, "upper_mark_eV": -2.3}, "O 2p": {"electrons_per_atom": 5.1, "centre_eV": -2.49, "lower_mark_eV": -6.2, "upper_mark_eV": -0.6}}, "shares_within_0.3_eV_of_the_valence_band_top_percent": {"O 2p": 98, "Ge 4p": 1, "the rest": 1}, "shares_within_0.3_eV_of_the_conduction_band_bottom_percent": {"Ge 4s": 30, "O 2p": 15, "Ge 4p": 2, "the rest": 52}, "shares_of_the_highest_filled_state_percent": {"O 2p": 99, "the rest": 1}, "shares_of_the_lowest_empty_state_percent": {"Ge 4s": 30, "O 2p": 13, "Ge 4p": 2, "the rest": 55}}, "structure": {"cell": {"a": 15.888, "b": 4.634, "c": 9.321}, "sites": [["Li", "4a", 0.0193, 0.0919, 0], ["Li", "4a", 0.2342, 0.9423, 0.1918], ["Ge", "4a", 0.0942, 0.4754, 0.6705], ["Ge", "4a", 0.0985, 0.4985, 0.2507], ["Ge", "4a", 0.1562, 0.9819, 0.4608], ["Ge", "4a", 0.204, 0.4872, 0.9595], ["O", "4a", 0.0043, 0.3424, 0.184], ["O", "4a", 0.0693, 0.7541, 0.3785], ["O", "4a", 0.071, 0.1987, 0.5487], ["O", "4a", 0.1253, 0.343, 0.8424], ["O", "4a", 0.1453, 0.667, 0.0974], ["O", "4a", 0.1611, 0.2063, 0.2957], ["O", "4a", 0.1649, 0.7435, 0.6219], ["O", "4a", 0.2366, 0.744, 0.3697], ["O", "4a", 0.2419, 0.2069, 0.5427]], "relaxed_in": "r²SCAN", "starting_structure": "a measured one from the Crystallography Open Database"}, "ground_state": {"method": "r²SCAN", "program": "our DFT code", "energy_above_hull_meV_per_atom": 17, "magnetic_order": "none"}, "notes_on_the_results": {"notes": ["The rest of the states lies in shells that aren't named, such as most elements' outer s, or in no orbital, as between the atoms. At the conduction-band bottom it is so large that the named shells are a poor description. Most metals' empty p shells aren't projected on, so their neighbours' counts and shares take in part of that weight."]}, "run_times": {"this_property": ["Our DFT code, r²SCAN single point with density of states (60 atoms, 54 k-points, 288-point k-mesh for the density of states): 6.8 min on 16 vCPUs (AMD EPYC)."]}}